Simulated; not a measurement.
{"material": "amorphous SiO₂/largely crystalline HfO₂ with an oxide layer of 50% La and 50% Y", "family": "dipole layers between amorphous silica and largely crystalline hafnia", "design": {"dopant": "Y", "codopant": "La", "share": 50}, "added_cations_1e14_per_cm2": {"La": 3.63, "Y": 3.63}, "method": "Learned potentials made this structure. NEP89 quenched the two films, and PET-MAD relaxed them, and then, with every mass set to 25 u, melted the middle of the stack at 5000 K, held it at 3200 K for 4.5 ps, cooled it to 1400 K in 9 ps and then to 100 K, and relaxed it. r²SCAN at 500 eV (PAW, Γ point, dipole correction) then relaxed it for up to 12 steps, towards 0.12 eV/Å. Atoms tagged 0 stayed where the potentials put them, and those tagged 2 moved as one body. The undoped stacks' and crystalline oxides' values were calculated beforehand in the DFT code, with the same PAW files. A threshold shift is the vacuum step of a blank, which is the same stack with a layer of HfO₂, less this stack's.", "check_against_measurements": "This method missed its check: for six elements, differences between mean shifts were 0.32 V off, where 0.25 was allowed and predicting no change gives 0.44. That supports a large change's direction, and not its size. The other quantities are unchecked. Measured with Y alone, in other stacks: −0.14 V for 0.1 nm of its oxide, and −0.22 V for 0.7 nm (Zheng et al., IEEE Transactions on Electron Devices, 2022).", "limits": "There is no silicon channel, gate metal or fixed charge, and the layer was put at the interface by hand. The potentials have no explicit long-range electrostatics. PET-MAD's energies favour large dipoles more than r²SCAN's do, so it probably exaggerates differences between layers. The slab's free faces can set its gap. The melt's height is fixed by an assumed volume for each oxide, which the added thickness mostly repeats.", "note": "This is one small glass. Its step scatters from glass to glass by 0.6 to 1.2 V, depending on the layer, so only the mean of many is a prediction. A state's shares are as the DFT code divides it among the atoms, and another division would give other shares.", "zero_of_the_shifts": "The blank only adds HfO₂ to HfO₂, which should shift nothing, yet its vacuum step lies 0.26 ± 0.05 V from that of the stack with no layer, for an unknown cause. So the zero of these shifts is unsure by about that much, and those from the blank were mostly more negative than the measured ones.", "threshold_shift_of_all_cells_V": {"mean": -0.47, "standard_error": 0.073, "cells": 127, "mean_from_the_stack_with_no_layer": -0.209}, "r2SCAN": {"vacuum_step_hafnia_less_silica_eV": -1.54, "slab_gap_eV": 4.184, "highest_filled_state_shares": {"Si": 0.01, "O": 0.95, "Hf": 0.02, "La": 0.0, "Y": 0.01}, "lowest_empty_state_shares": {"Si": 0.0, "O": 0.41, "Hf": 0.54, "La": 0.03, "Y": 0.01}, "threshold_shift_V": 0.147, "largest_force_left_eV_per_angstrom": 0.355, "dopants": {"La": {"effective_coordination_number": 5.64, "oxygen_bond_angstrom": 2.451, "share_of_its_oxygens_on_Si": 0.4, "share_of_its_oxygens_on_Hf": 0.6}, "Y": {"effective_coordination_number": 5.23, "oxygen_bond_angstrom": 2.262, "share_of_its_oxygens_on_Si": 0.25, "share_of_its_oxygens_on_Hf": 0.75}}, "Si_O_Si_bridges": 43, "oxygens_on_one_Si": 10, "O_O_bonds": 0}, "structure_from_the_learned_potentials": {"cell_angstrom": [10.5, 10.5, 29.0], "elements": "Si O O O O O O O O O Si Si O Si O O O O O Si O O Si Si Si O O Si O O O O O Si Si Si Si O O O Si O Si O O Si O Si O O O O O O O Si Si O O Si O Si Si O O Si O O O O O Si Hf Hf O Hf Hf O O O Hf O Hf O O O O O O O O O O O Hf Hf O O O O O O O O O O O Hf O O O Hf O Hf Hf O Hf O O Hf O Hf Hf O O Hf O O Hf O O Hf Hf O Hf O O O Hf O Hf O O Hf La O La O Y O O O O O La O O Y O O O Y Y La", "tags": "01001000000011111010000110011010001111010101011010101011001001100001111011121212221222222221112211222112122112121211121212221112211121211112122111111111111111111111", "positions_angstrom": [[1.001, 0.464, 6.073], [0.498, 9.334, 9.934], [0.733, 9.462, 5.446], [10.414, 1.648, 5.731], [10.346, 0.838, 11.919], [9.079, 9.995, 8.41], [3.467, 5.588, 7.285], [7.79, 6.24, 5.085], [2.524, 7.428, 5.46], [0.857, 7.606, 7.398], [3.625, 1.691, 6.536], [9.263, 5.832, 5.667], [6.593, 0.04, 14.287], [3.494, 9.064, 11.101], [3.897, 4.35, 11.903], [6.847, 3.507, 11.707], [6.92, 7.048, 12.09], [1.061, 4.887, 7.634], [9.632, 3.254, 11.416], [0.24, 6.236, 8.027], [2.949, 3.075, 7.023], [9.174, 3.035, 7.764], [0.988, 7.881, 5.795], [8.282, 4.267, 11.381], [2.536, 4.123, 11.128], [4.939, 6.402, 5.136], [7.831, 2.153, 5.707], [0.194, 2.067, 11.003], [0.281, 6.622, 9.607], [4.55, 7.909, 7.217], [5.281, 1.699, 10.25], [6.599, 3.22, 7.764], [0.977, 0.293, 7.679], [2.572, 4.368, 7.897], [7.904, 0.593, 13.526], [0.023, 0.009, 8.922], [1.421, 6.486, 12.897], [7.306, 9.05, 10.284], [10.41, 6.859, 5.075], [4.857, 8.352, 11.7], [3.802, 6.824, 6.252], [7.806, 2.144, 9.789], [9.294, 2.764, 6.141], [8.147, 4.66, 9.764], [5.089, 1.95, 5.869], [6.28, 7.918, 10.911], [2.731, 4.231, 9.503], [7.906, 3.385, 8.742], [0.424, 5.948, 14.046], [3.947, 0.714, 7.77], [2.536, 9.816, 12.163], [9.305, 6.053, 7.292], [0.074, 1.509, 9.521], [6.349, 5.993, 7.247], [2.592, 7.856, 10.401], [6.712, 2.024, 10.986], [7.565, 9.588, 8.74], [6.233, 4.165, 5.31], [0.564, 7.65, 12.011], [6.339, 5.727, 5.64], [6.504, 0.295, 8.515], [4.962, 0.562, 9.071], [0.968, 7.866, 10.414], [2.498, 0.951, 5.625], [7.126, 8.416, 7.722], [6.422, 2.822, 6.177], [9.533, 4.225, 5.415], [8.703, 5.134, 12.662], [5.738, 7.14, 9.557], [1.645, 2.743, 11.356], [4.151, 9.933, 9.892], [5.906, 7.376, 7.952], [2.005, 3.031, 19.696], [8.628, 3.12, 19.718], [8.506, 1.966, 14.303], [8.799, 7.006, 23.496], [5.268, 3.45, 19.701], [1.795, 8.26, 21.912], [3.46, 9.37, 20.259], [1.798, 0.285, 22.107], [3.548, 9.672, 22.396], [5.297, 8.26, 21.914], [1.749, 2.105, 15.942], [0.051, 5.856, 23.92], [3.548, 3.049, 23.867], [8.798, 5.533, 22.11], [0.048, 8.296, 23.869], [5.296, 3.009, 21.911], [7.044, 3.048, 23.866], [7.047, 8.298, 23.871], [3.549, 0.609, 23.92], [3.437, 6.944, 19.226], [6.72, 1.966, 19.494], [0.045, 6.896, 19.321], [3.548, 4.421, 22.396], [0.048, 9.67, 22.398], [2.797, 0.56, 16.471], [10.448, 3.422, 15.688], [0.048, 3.047, 23.865], [7.047, 0.608, 23.925], [1.798, 3.01, 21.911], [1.495, 1.156, 19.241], [0.043, 3.879, 20.023], [3.548, 5.858, 23.923], [5.136, 4.443, 17.962], [8.797, 8.26, 21.914], [5.3, 0.284, 22.106], [0.115, 10.433, 18.508], [5.08, 5.59, 15.461], [5.297, 5.535, 22.107], [3.494, 4.31, 20.336], [7.047, 9.671, 22.4], [9.141, 1.249, 19.164], [1.799, 7.005, 23.494], [7.319, 0.22, 18.774], [9.056, 9.927, 13.561], [6.127, 9.577, 15.926], [8.797, 0.284, 22.111], [2.225, 6.245, 16.602], [5.298, 1.756, 23.494], [7.258, 7.006, 19.046], [8.798, 1.756, 23.496], [5.297, 7.006, 23.496], [7.046, 5.859, 23.92], [1.985, 3.632, 17.75], [0.83, 10.254, 13.25], [7.151, 9.4, 20.315], [0.048, 0.608, 23.921], [1.799, 1.757, 23.494], [3.031, 3.495, 15.306], [0.061, 9.367, 20.293], [1.873, 7.923, 19.78], [7.046, 4.421, 22.395], [3.9, 2.059, 19.283], [0.049, 4.421, 22.395], [8.867, 9.282, 18.267], [7.098, 4.357, 20.281], [8.992, 6.047, 15.991], [8.864, 7.975, 19.787], [1.8, 5.535, 22.104], [8.897, 2.112, 16.312], [3.544, 8.299, 23.866], [8.797, 3.01, 21.912], [3.615, 4.812, 16.611], [4.921, 5.963, 13.143], [7.19, 7.983, 15.678], [8.952, 7.499, 14.068], [1.46, 5.186, 11.856], [2.393, 8.319, 15.86], [10.463, 1.003, 16.746], [1.211, 1.46, 14.146], [0.708, 8.8, 14.619], [7.288, 0.971, 12.049], [1.67, 9.051, 18.063], [0.15, 5.299, 17.325], [8.552, 3.633, 17.709], [5.588, 9.718, 18.092], [5.289, 7.985, 19.721], [7.422, 0.763, 16.799], [2.83, 6.95, 13.481], [4.406, 8.8, 15.626], [10.377, 3.872, 13.559], [3.484, 0.168, 18.457], [6.966, 5.916, 16.952]]}, "structure_after_r2SCAN": {"cell_angstrom": [10.5, 10.5, 29.0], "elements": "Si O O O O O O O O O Si Si O Si O O O O O Si O O Si Si Si O O Si O O O O O Si Si Si Si O O O Si O Si O O Si O Si O O O O O O O Si Si O O Si O Si Si O O Si O O O O O Si Hf Hf O Hf Hf O O O Hf O Hf O O O O O O O O O O O Hf Hf O O O O O O O O O O O Hf O O O Hf O Hf Hf O Hf O O Hf O Hf Hf O O Hf O O Hf O O Hf Hf O Hf O O O Hf O Hf O O Hf La O La O Y O O O O O La O O Y O O O Y Y La", "tags": "01001000000011111010000110011010001111010101011010101011001001100001111011121212221222222221112211222112122112121211121212221112211121211112122111111111111111111111", "positions_angstrom": [[1.001, 0.464, 6.073], [0.472, 9.354, 9.976], [0.733, 9.462, 5.446], [10.414, 1.648, 5.731], [10.4, 0.973, 12.148], [9.079, 9.995, 8.41], [3.467, 5.588, 7.285], [7.79, 6.24, 5.085], [2.524, 7.428, 5.46], [0.857, 7.606, 7.398], [3.625, 1.691, 6.536], [9.263, 5.832, 5.667], [6.677, -0.619, 14.054], [3.509, 8.908, 10.914], [3.955, 4.314, 11.943], [6.826, 3.356, 11.709], [6.953, 7.094, 12.094], [1.061, 4.887, 7.634], [9.643, 3.302, 11.475], [0.24, 6.236, 8.027], [2.949, 3.075, 7.023], [9.174, 3.035, 7.764], [0.988, 7.881, 5.795], [8.219, 4.173, 11.361], [2.659, 4.099, 11.052], [4.939, 6.402, 5.136], [7.831, 2.153, 5.707], [0.252, 2.108, 11.115], [0.139, 6.661, 9.572], [4.55, 7.909, 7.217], [5.252, 1.622, 10.25], [6.599, 3.22, 7.764], [0.977, 0.293, 7.679], [2.572, 4.368, 7.897], [7.901, 0.189, 13.364], [0.017, 0.033, 8.942], [1.399, 6.273, 12.651], [7.287, 9.039, 10.272], [10.41, 6.859, 5.075], [4.815, 8.204, 11.614], [3.802, 6.824, 6.252], [7.81, 2.12, 9.777], [9.294, 2.764, 6.141], [8.101, 4.642, 9.775], [5.089, 1.95, 5.869], [6.287, 7.884, 10.884], [2.911, 4.114, 9.438], [7.906, 3.385, 8.742], [0.376, 5.595, 13.678], [3.947, 0.714, 7.77], [2.54, 9.623, 11.954], [9.305, 6.053, 7.292], [0.066, 1.479, 9.644], [6.349, 5.993, 7.247], [2.574, 7.785, 10.136], [6.702, 1.908, 10.958], [7.565, 9.588, 8.74], [6.233, 4.165, 5.31], [0.596, 7.603, 11.918], [6.339, 5.727, 5.64], [6.504, 0.295, 8.515], [4.964, 0.524, 9.044], [0.964, 7.845, 10.312], [2.498, 0.951, 5.625], [7.126, 8.416, 7.722], [6.422, 2.822, 6.177], [9.533, 4.225, 5.415], [8.407, 5.066, 12.668], [5.781, 7.081, 9.543], [1.716, 2.777, 11.327], [4.238, 9.792, 9.777], [5.906, 7.376, 7.952], [2.147, 2.2, 19.532], [8.747, 2.256, 19.535], [8.457, 1.444, 14.341], [8.942, 6.1, 23.285], [5.41, 2.6, 19.482], [1.938, 7.354, 21.7], [3.616, 8.453, 20.051], [1.941, -0.621, 21.895], [3.69, 8.766, 22.184], [5.44, 7.354, 21.702], [1.979, 1.359, 15.791], [0.194, 4.95, 23.708], [3.69, 2.143, 23.655], [8.941, 4.627, 21.898], [0.191, 7.39, 23.657], [5.439, 2.104, 21.699], [7.187, 2.142, 23.654], [7.19, 7.392, 23.66], [3.692, -0.297, 23.709], [3.568, 6.08, 18.902], [6.854, 1.08, 19.299], [0.188, 6.07, 19.14], [3.691, 3.515, 22.184], [0.191, 8.765, 22.186], [3.026, -0.224, 16.343], [10.648, 2.606, 15.662], [0.191, 2.142, 23.653], [7.19, -0.297, 23.713], [1.941, 2.105, 21.699], [1.606, 0.345, 19.039], [0.155, 3.032, 19.862], [3.691, 4.952, 23.711], [5.301, 3.676, 17.802], [8.94, 7.354, 21.702], [5.443, -0.621, 21.894], [0.275, 9.596, 18.26], [5.095, 5.067, 15.443], [5.44, 4.629, 21.895], [3.66, 3.467, 20.146], [7.19, 8.765, 22.188], [9.25, 0.466, 18.744], [1.942, 6.099, 23.282], [7.44, -0.651, 18.514], [9.087, 9.575, 13.178], [6.141, 8.855, 15.648], [8.94, -0.622, 21.899], [2.173, 5.561, 16.349], [5.441, 0.85, 23.282], [7.438, 6.152, 18.793], [8.94, 0.85, 23.284], [5.44, 6.1, 23.284], [7.189, 4.953, 23.708], [2.098, 3.009, 17.7], [0.802, 9.829, 13.002], [7.282, 8.524, 20.084], [0.191, -0.298, 23.709], [1.942, 0.852, 23.282], [3.323, 2.762, 15.365], [0.198, 8.533, 20.078], [2.029, 7.084, 19.54], [7.189, 3.516, 22.184], [4.013, 1.239, 19.082], [0.192, 3.516, 22.183], [9.022, 8.446, 18.051], [7.229, 3.484, 20.09], [9.039, 4.935, 15.554], [8.997, 7.15, 19.579], [1.943, 4.63, 21.892], [9.078, 1.296, 16.29], [3.687, 7.393, 23.654], [8.94, 2.104, 21.7], [3.68, 4.206, 16.579], [4.946, 5.948, 13.222], [7.286, 7.292, 15.464], [8.917, 7.216, 13.762], [1.635, 5.342, 11.368], [2.399, 7.685, 15.527], [10.663, 0.138, 16.515], [1.636, 0.698, 14.067], [0.666, 8.413, 14.463], [7.251, 0.81, 11.996], [1.82, 8.247, 17.865], [0.272, 4.479, 17.265], [8.677, 2.874, 17.581], [5.696, 8.849, 17.827], [5.439, 7.093, 19.483], [7.539, -0.074, 16.579], [2.735, 6.739, 13.403], [4.511, 7.963, 15.143], [9.807, 3.688, 13.901], [3.616, -0.663, 18.292], [7.064, 5.071, 16.675]]}, "run_times": ["melt and quench of 2 cells with the learned potential PET-MAD, 64 runs (164 atoms): 2,555 to 6,030 s each on 4 vCPUs (AMD EPYC, Intel Xeon).", "r²SCAN relaxation, 128 runs (164 atoms): 91 to 1,056 s each on 16 vCPUs (AMD EPYC, Intel Xeon).", "HSE06 single point, 4 runs (164 atoms): 394 to 1,043 s each on 16 vCPUs (AMD EPYC, Intel Xeon)."]}